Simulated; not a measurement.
{"formula": "Cr3(PO4)2", "space_group": "P2_1/c", "property": "vacancy", "of": {"defect": "Cr vacancy", "site": ["Cr", "2a", 0, 0, 0], "charge": 0}, "method": {"name": "r²SCAN+U (U = 1 eV on Cr) supercell, relaxed in a fixed cell", "program": "dft", "known_error": ""}, "notes": ["It is in an antiferromagnetic supercell of 104 atoms that repeats every 11.5 Å.", "With a U, the energy of elemental Cr has a shift that is fitted to measured formation enthalpies.", "In the compound the chemical potential of Cr is at most its element's, and wherever it is lower, the vacancy costs less by as much.", "Only the neutral defect was calculated, though in a crystal with a gap a charged one may cost less.", "An element's sites are numbered in the order in which the structure lists them.", "The remaining notes are on the crystal's structure and ground state.", "In our tests on oxides, the gap in r²SCAN with a U missed measured ones by 0.5 eV on average, and was about as often too wide as too narrow.", "r²SCAN+U can choose the wrong magnetic order, or give one to a crystal that really has none."], "caution": "The crystal's structure or ground state is in some doubt; see the notes after the results.", "structure": {"cell": {"a": 4.97, "b": 9.514, "c": 8.099, "beta": 126.84}, "sites": [["Cr", "2a", 0, 0, 0], ["Cr", "4e", 0.2042, 0.1217, 0.6505], ["P", "4e", 0.3421, 0.6814, 0.3496], ["O", "4e", 0.0971, 0.5842, 0.1629], ["O", "4e", 0.2171, 0.6696, 0.817], ["O", "4e", 0.3124, 0.1768, 0.1141], ["O", "4e", 0.3835, 0.6154, 0.5397]], "relaxed_in": "r²SCAN+U (U = 1 eV on Cr)", "starting_structure": "a calculated one from the Materials Project"}, "values": {"formation_energy_with_its_atom_put_in_its_element_eV": 1.72, "element_as": "Cr's fitted energy", "change_of_net_moment_muB": 2.0}, "ground_state": {"method": "r²SCAN+U", "program": "dft", "energy_above_hull_meV_per_atom": 41, "magnetic_order": "antiferromagnetic"}, "notes_on_the_results": {"notes": ["Of the sites that DFT relaxed, the cheapest is Cr1.", "Relaxing moves the nearest atoms: 4 O by 0.10 to 0.26 Å outwards. The distances that shorten by 0.4 Å or more, to under 3.6 Å, are 2 Cr–O from 2.76 to 2.12 Å, 2 O–O from 3.36 to 2.89 Å, 2 O–O from 3.60 to 2.99 Å and 2 O–O from 4.10 to 3.41 Å.", "The crystal's gap in r²SCAN+U is 2.10 eV, and the vacancy leaves 2.0 empty states in it, about 1.2 eV above the valence band, and 2.0 empty states in it, about 1.6 eV above the valence band. Further empty levels lie down to about 0.2 eV under the conduction band, and its filled levels lie up to about 0.2 eV above the valence band.", "If Cr's charge in the crystal is +2, as was assumed, its vacancy leaves two holes. A U can hold them on single atoms, so relaxations were started with them on chosen atoms, and with none chosen. In the lowest, they go mainly to 2 Cr at 3.4 Å from the empty site. The moment within those atoms' spheres is 2.4 μB, against 3.1 in the crystal. Every start ended in that state. No start put a lone hole on a single anion. Other placements may be lower.", "A learned potential (PET-OMat) gave DFT its first guesses, and found no other low minimum by pushing the atoms around this vacancy. Four further starting structures for DFT, on one of the sites, had a new bond between two of the vacancy's anions, or one anion moved into the empty site. Those gave no clearly lower form. Also relaxed: Cr2, 0.01 eV higher (its largest move is O's 0.66 Å and its shortest new contact is Cr–O at 2.05 Å); another Cr2, 0.01 eV higher (its largest move is O's 0.66 Å and its shortest new contact is Cr–O at 2.05 Å).", "The remaining notes are on the crystal's structure and ground state.", "The crystal's relaxation moved far from the starting structure."]}, "run_times": {"this_property": ["The learned potential PET-OMat, relaxations of a supercell with a vacancy (103 atoms, 3 defect positions): 4.4 min on 16 vCPUs (AMD EPYC).", "r²SCAN+U relaxation in a fixed cell, 23 runs (4 k-points, spin-polarised): from 92 s (104 atoms, 6 steps) to 9.4 min (103 atoms, 25 steps) on 16 vCPUs (AMD EPYC), summing to 99 min.", "r²SCAN+U single point, 5 runs (spin-polarised): from 15 s (52 atoms, 8 k-points) to 2.3 min (103 atoms, 16 k-points) on 16 vCPUs (AMD EPYC), summing to 7.5 min.", "Together these used 30 vCPU-hours.", "Its runs, timed or not, include those on the perfect crystal, but not any shared ones behind its element's energy."]}}